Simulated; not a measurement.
{"material": "amorphous SiO₂/largely crystalline HfO₂ with an oxide layer of 75% Ti and 25% Mg", "family": "dipole layers between amorphous silica and largely crystalline hafnia", "design": {"dopant": "Mg", "codopant": "Ti", "share": 75}, "added_cations_1e14_per_cm2": {"Mg": 1.81, "Ti": 5.44}, "method": "Learned potentials made this structure. NEP89 quenched the two films, and PET-MAD relaxed them, and then, with every mass set to 25 u, melted the middle of the stack at 5000 K, held it at 3200 K for 4.5 ps, cooled it to 1400 K in 9 ps and then to 100 K, and relaxed it. r²SCAN at 500 eV (PAW, Γ point, dipole correction) then relaxed it for up to 12 steps, towards 0.12 eV/Å. Atoms tagged 0 stayed where the potentials put them, and those tagged 2 moved as one body. The undoped stacks' and crystalline oxides' values were calculated beforehand in the DFT code, with the same PAW files. A threshold shift is the vacuum step of a blank, which is the same stack with a layer of HfO₂, less this stack's.", "check_against_measurements": "This method missed its check: for six elements, differences between mean shifts were 0.32 V off, where 0.25 was allowed and predicting no change gives 0.44. That supports a large change's direction, and not its size. The other quantities are unchecked. Measured with Ti alone, in other stacks: about +0.25 V for 1 nm of its oxide (Maeng et al., Applied Physics Letters 96, 082905, 2010).", "limits": "There is no silicon channel, gate metal or fixed charge, and the layer was put at the interface by hand. The potentials have no explicit long-range electrostatics. PET-MAD's energies favour large dipoles more than r²SCAN's do, so it probably exaggerates differences between layers. The slab's free faces can set its gap. The melt's height is fixed by an assumed volume for each oxide, which the added thickness mostly repeats.", "note": "This is one small glass. Its step scatters from glass to glass by 0.6 to 1.2 V, depending on the layer, so only the mean of many is a prediction. A state's shares are as the DFT code divides it among the atoms, and another division would give other shares.", "zero_of_the_shifts": "The blank only adds HfO₂ to HfO₂, which should shift nothing, yet its vacuum step lies 0.26 ± 0.05 V from that of the stack with no layer, for an unknown cause. So the zero of these shifts is unsure by about that much, and those from the blank were mostly more negative than the measured ones. This layer's mean shift is negative from the blank and positive from the stack with no layer, so the calculation doesn't show which way it moves a threshold.", "threshold_shift_of_all_cells_V": {"mean": -0.209, "standard_error": 0.064, "cells": 125, "mean_from_the_stack_with_no_layer": 0.057}, "r2SCAN": {"vacuum_step_hafnia_less_silica_eV": -1.896, "slab_gap_eV": 2.536, "highest_filled_state_shares": {"O": 0.95, "Si": 0.04, "Hf": 0.0, "Ti": 0.0, "Mg": 0.01}, "lowest_empty_state_shares": {"O": 0.18, "Si": 0.01, "Hf": 0.02, "Ti": 0.79, "Mg": 0.0}, "threshold_shift_V": 0.311, "largest_force_left_eV_per_angstrom": 0.118, "dopants": {"Mg": {"effective_coordination_number": 4.12, "oxygen_bond_angstrom": 1.994, "share_of_its_oxygens_on_Si": 0.56, "share_of_its_oxygens_on_Hf": 0.44}, "Ti": {"effective_coordination_number": 4.62, "oxygen_bond_angstrom": 1.898, "share_of_its_oxygens_on_Si": 0.36, "share_of_its_oxygens_on_Hf": 0.6}}, "Si_O_Si_bridges": 42, "oxygens_on_one_Si": 12, "O_O_bonds": 0}, "structure_from_the_learned_potentials": {"cell_angstrom": [10.5, 10.5, 29.0], "elements": "O O Si O O O O Si O O O Si O O O Si O Si Si O O O O O O O Si O Si Si O O O Si O O Si O Si O Si O O O O Si O O Si O Si O O O O Si O O Si O O Si Si O O Si Si O Si Si O O O Hf O Hf O Hf Hf Hf Hf Hf O O O O O Hf O O O O O O O Hf O Hf O Hf O Hf O O Hf O Hf O Hf O O O Hf O O O O Hf O O O O O Hf O Hf Hf O O O Hf O Hf O O O O Hf O Hf O O O O O O O Ti O Ti Mg Ti O O O Ti O Mg O O O O O Ti O Ti", "tags": "0111011001111001111101001101100101010000011001100000110001111011000011011112221212222212111212112221222111221211112221221212112112111111222221211111111111111111111111", "positions_angstrom": [[8.967, 6.445, 8.428], [3.193, 1.216, 11.414], [0.36, 2.154, 11.065], [5.097, 6.782, 9.927], [9.405, 0.626, 8.314], [9.71, 8.436, 12.768], [9.198, 5.061, 10.598], [9.169, 3.607, 6.559], [5.308, 5.463, 5.6], [5.048, 3.593, 13.705], [7.272, 9.23, 12.867], [8.439, 8.884, 11.812], [4.278, 8.287, 11.831], [7.286, 8.563, 8.192], [1.901, 3.538, 7.841], [3.869, 9.416, 15.072], [5.632, 0.291, 11.591], [1.973, 4.291, 9.264], [9.763, 10.331, 9.67], [2.762, 9.404, 9.865], [4.008, 9.13, 7.681], [3.559, 4.741, 9.44], [6.119, 5.39, 8.033], [0.86, 5.498, 9.102], [4.975, 9.315, 13.945], [6.211, 1.015, 14.016], [3.455, 10.267, 8.676], [7.143, 4.17, 12.044], [2.736, 8.586, 11.241], [6.698, 5.622, 6.481], [3.082, 10.198, 5.519], [0.485, 0.734, 10.273], [2.336, 0.606, 7.853], [6.015, 10.231, 13.051], [7.866, 4.524, 6.134], [8.936, 1.428, 14.669], [9.377, 0.523, 6.687], [7.292, 7.122, 6.126], [1.704, 3.716, 6.238], [3.676, 7.601, 5.385], [1.979, 0.696, 6.258], [1.718, 9.324, 12.27], [9.447, 3.986, 13.232], [3.804, 6.419, 7.565], [4.608, 0.813, 9.199], [3.794, 3.529, 14.718], [5.176, 2.871, 11.056], [8.884, 2.026, 6.235], [8.414, 7.812, 9.103], [9.402, 3.874, 8.144], [4.685, 5.792, 8.756], [0.396, 0.261, 6.11], [1.367, 3.288, 10.415], [5.633, 9.492, 18.072], [2.661, 4.949, 5.676], [9.754, 5.168, 9.049], [0.123, 4.007, 5.877], [0.625, 1.913, 12.671], [5.537, 3.983, 12.179], [2.577, 6.93, 11.027], [7.99, 7.756, 10.691], [7.172, 8.71, 6.558], [8.738, 3.985, 11.741], [4.157, 2.799, 16.143], [8.358, 9.813, 6.189], [4.127, 9.036, 6.064], [3.829, 6.07, 5.982], [2.122, 2.226, 5.682], [4.218, 6.736, 11.292], [4.63, 1.323, 10.806], [5.762, 9.239, 5.892], [9.799, 8.77, 9.162], [9.229, 9.292, 18.027], [6.228, 1.232, 15.959], [8.746, 10.234, 10.946], [3.872, 9.359, 22.08], [0.371, 5.478, 23.56], [2.119, 1.522, 23.183], [5.632, 0.42, 19.493], [7.368, 4.115, 22.09], [3.919, 8.226, 18.21], [2.121, 6.775, 23.188], [9.11, 5.525, 21.608], [7.372, 7.923, 23.615], [9.108, 0.274, 21.597], [0.37, 7.92, 23.61], [3.841, 9.576, 19.88], [0.37, 4.112, 22.085], [9.058, 4.127, 18.052], [0.754, 1.193, 15.435], [7.363, 4.395, 19.921], [5.623, 8.244, 21.799], [5.673, 7.043, 17.909], [2.119, 5.524, 21.604], [0.373, 6.841, 19.264], [0.31, 8.045, 17.636], [7.368, 2.67, 23.612], [7.37, 9.361, 22.08], [9.117, 2.998, 21.796], [9.074, 5.654, 19.47], [9.119, 8.245, 21.796], [0.369, 9.36, 22.081], [7.364, 0.228, 23.554], [0.344, 4.376, 19.89], [7.346, 8.259, 18.293], [0.384, 9.658, 19.999], [9.116, 1.524, 23.182], [5.618, 2.998, 21.798], [2.069, 0.305, 19.445], [5.621, 5.527, 21.606], [5.592, 1.747, 17.959], [5.606, 4.236, 18.128], [0.357, 3.002, 18.09], [7.313, 2.833, 16.488], [3.872, 0.225, 23.553], [2.122, 2.995, 21.793], [0.37, 2.668, 23.605], [9.251, 0.358, 19.44], [5.617, 0.275, 21.594], [3.87, 7.919, 23.61], [7.548, 1.653, 19.416], [2.12, 8.245, 21.796], [7.416, 9.634, 19.901], [5.622, 6.774, 23.193], [9.654, 1.31, 17.56], [3.884, 3.018, 18.288], [5.618, 1.521, 23.183], [4.743, 5.427, 12.068], [3.844, 4.357, 19.929], [0.362, 0.227, 23.553], [5.623, 5.739, 19.504], [7.407, 6.93, 19.79], [2.12, 5.636, 19.438], [9.284, 2.613, 11.027], [10.496, 3.615, 15.904], [0.447, 1.665, 19.626], [7.367, 5.478, 23.57], [9.119, 6.775, 23.192], [3.867, 2.667, 23.612], [3.87, 4.111, 22.087], [2.117, 0.272, 21.6], [2.534, 6.71, 17.633], [3.87, 5.477, 23.562], [3.84, 6.878, 19.731], [2.742, 2.357, 14.245], [4.241, 0.178, 16.062], [2.193, 1.625, 17.645], [2.506, 1.238, 15.795], [0.529, 6.513, 16.248], [9.39, 0.256, 16.033], [9.506, 5.262, 16.384], [10.218, 2.644, 14.327], [3.102, 4.969, 15.058], [3.653, 8.047, 15.919], [2.424, 10.051, 14.575], [2.332, 6.49, 15.707], [1.682, 7.302, 14.148], [2.212, 0.793, 12.895], [8.788, 6.78, 17.608], [2.001, 9.284, 17.97], [3.8, 1.572, 19.681], [7.581, 10.328, 16.301], [10.392, 9.168, 15.56], [7.175, 3.12, 18.265], [2.104, 4.121, 18.036], [0.691, 8.717, 13.815]]}, "structure_after_r2SCAN": {"cell_angstrom": [10.5, 10.5, 29.0], "elements": "O O Si O O O O Si O O O Si O O O Si O Si Si O O O O O O O Si O Si Si O O O Si O O Si O Si O Si O O O O Si O O Si O Si O O O O Si O O Si O O Si Si O O Si Si O Si Si O O O Hf O Hf O Hf Hf Hf Hf Hf O O O O O Hf O O O O O O O Hf O Hf O Hf O Hf O O Hf O Hf O Hf O O O Hf O O O O Hf O O O O O Hf O Hf Hf O O O Hf O Hf O O O O Hf O Hf O O O O O O O Ti O Ti Mg Ti O O O Ti O Mg O O O O O Ti O Ti", "tags": "0111011001111001111101001101100101010000011001100000110001111011000011011112221212222212111212112221222111221211112221221212112112111111222221211111111111111111111111", "positions_angstrom": [[8.967, 6.445, 8.428], [3.353, 1.206, 11.475], [0.416, 2.144, 10.993], [5.098, 6.802, 9.91], [9.405, 0.626, 8.314], [9.808, 8.275, 12.698], [9.249, 5.066, 10.603], [9.169, 3.607, 6.559], [5.308, 5.463, 5.6], [5.167, 3.535, 13.61], [7.431, 9.231, 12.87], [8.551, 8.836, 11.791], [4.263, 8.233, 11.856], [7.286, 8.563, 8.192], [1.901, 3.538, 7.841], [4.028, 9.363, 14.944], [5.786, 0.227, 11.46], [1.984, 4.308, 9.247], [9.823, 10.318, 9.64], [2.787, 9.394, 9.863], [4.008, 9.13, 7.681], [3.57, 4.742, 9.441], [6.119, 5.39, 8.033], [0.86, 5.498, 9.102], [5.148, 9.318, 13.839], [6.344, 1.051, 13.854], [3.455, 10.267, 8.676], [7.232, 4.176, 12.032], [2.757, 8.538, 11.206], [6.698, 5.622, 6.481], [3.082, 10.198, 5.519], [0.562, 0.729, 10.206], [2.336, 0.606, 7.853], [6.169, 10.234, 12.939], [7.866, 4.524, 6.134], [9.072, 1.365, 14.521], [9.377, 0.523, 6.687], [7.292, 7.122, 6.126], [1.704, 3.716, 6.238], [3.676, 7.601, 5.385], [1.979, 0.696, 6.258], [1.73, 9.311, 12.2], [9.548, 3.98, 13.192], [3.804, 6.419, 7.565], [4.608, 0.813, 9.199], [3.917, 3.461, 14.606], [5.317, 2.842, 10.972], [8.884, 2.026, 6.235], [8.414, 7.812, 9.103], [9.402, 3.874, 8.144], [4.685, 5.792, 8.756], [0.396, 0.261, 6.11], [1.42, 3.291, 10.402], [5.823, 9.389, 17.86], [2.661, 4.949, 5.676], [9.754, 5.168, 9.049], [0.123, 4.007, 5.877], [0.712, 1.889, 12.589], [5.63, 3.96, 12.098], [2.586, 6.891, 10.978], [8.004, 7.75, 10.684], [7.172, 8.71, 6.558], [8.813, 3.968, 11.717], [4.334, 2.725, 16.004], [8.358, 9.813, 6.189], [4.127, 9.036, 6.064], [3.829, 6.07, 5.982], [2.122, 2.226, 5.682], [4.224, 6.699, 11.27], [4.745, 1.3, 10.775], [5.762, 9.239, 5.892], [9.814, 8.757, 9.138], [9.393, 9.205, 17.837], [6.382, 1.186, 15.797], [8.882, 10.206, 10.973], [4.072, 9.22, 21.871], [0.57, 5.338, 23.351], [2.319, 1.383, 22.974], [5.826, 0.289, 19.292], [7.567, 3.976, 21.881], [4.121, 8.111, 18.021], [2.32, 6.635, 22.979], [9.31, 5.386, 21.4], [7.572, 7.784, 23.406], [9.308, 0.135, 21.388], [0.57, 7.781, 23.402], [4.04, 9.449, 19.679], [0.569, 3.972, 21.876], [9.249, 4.044, 17.859], [0.893, 1.09, 15.266], [7.559, 4.269, 19.725], [5.822, 8.105, 21.59], [5.86, 6.927, 17.719], [2.318, 5.385, 21.396], [0.563, 6.717, 19.083], [0.49, 7.971, 17.5], [7.567, 2.531, 23.404], [7.569, 9.222, 21.871], [9.316, 2.859, 21.588], [9.268, 5.551, 19.271], [9.319, 8.105, 21.587], [0.568, 9.221, 21.873], [7.564, 0.089, 23.346], [0.533, 4.25, 19.692], [7.531, 8.14, 18.094], [0.577, 9.511, 19.778], [9.315, 1.385, 22.974], [5.818, 2.859, 21.59], [2.259, 0.191, 19.248], [5.821, 5.388, 21.398], [5.796, 1.659, 17.804], [5.798, 4.132, 17.942], [0.542, 2.916, 17.922], [7.494, 2.763, 16.31], [4.071, 0.086, 23.344], [2.321, 2.856, 21.585], [0.57, 2.529, 23.397], [9.443, 0.249, 19.248], [5.817, 0.136, 21.386], [4.07, 7.78, 23.402], [7.749, 1.527, 19.226], [2.32, 8.106, 21.587], [7.598, 9.504, 19.705], [5.821, 6.635, 22.984], [9.82, 1.229, 17.386], [4.076, 2.908, 18.122], [5.817, 1.382, 22.974], [4.797, 5.384, 12.004], [4.04, 4.236, 19.737], [0.561, 0.088, 23.344], [5.815, 5.628, 19.307], [7.596, 6.811, 19.598], [2.316, 5.526, 19.243], [9.34, 2.598, 10.991], [10.707, 3.537, 15.772], [0.632, 1.538, 19.446], [7.566, 5.339, 23.362], [9.318, 6.636, 22.983], [4.066, 2.528, 23.404], [4.07, 3.972, 21.878], [2.316, 0.133, 21.391], [2.724, 6.614, 17.466], [4.069, 5.338, 23.353], [4.039, 6.759, 19.546], [2.844, 2.308, 14.149], [4.386, 0.125, 15.938], [2.36, 1.525, 17.489], [2.634, 1.154, 15.658], [0.708, 6.453, 16.099], [9.536, 0.18, 15.868], [9.684, 5.192, 16.173], [10.346, 2.596, 14.207], [3.233, 4.895, 14.928], [3.843, 7.973, 15.759], [2.569, 9.966, 14.473], [2.503, 6.434, 15.554], [1.859, 7.237, 13.99], [2.25, 0.731, 12.829], [8.975, 6.687, 17.424], [2.196, 9.193, 17.768], [3.992, 1.441, 19.495], [7.731, 10.278, 16.126], [10.538, 9.082, 15.429], [7.367, 3.014, 18.095], [2.298, 4.018, 17.854], [0.794, 8.613, 13.722]]}, "run_times": ["melt and quench of 2 cells with the learned potential PET-MAD, 64 runs (166 atoms): 2,293 to 5,733 s each on 4 vCPUs (AMD EPYC, Intel Xeon).", "r²SCAN relaxation, 127 runs (166 atoms): 90 to 1,188 s each on 16 vCPUs (AMD EPYC, Intel Xeon).", "HSE06 single point, 4 runs (166 atoms): 429 to 590 s each on 16 vCPUs (AMD EPYC)."]}